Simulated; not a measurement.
{"formula": "C19H13N5O2", "space_group": "Cc", "property": "orbital make-up of the electronic states", "method": {"name": "r²SCAN+rVV10, with Löwdin's projections of the states", "program": "our DFT code", "known_error": "In our tests on 61 crystals, our DFT code and VASP agreed within 0.05 eV on a centre and 1 point on a share nine times in ten, but another choice of orbitals often changes a share by 10 to 60% of itself, and typically moves a centre by 0.1 eV, or by 0.3 for an early metal's d and 0.7 for a metal's p."}, "notes": ["Our DFT code projects the states on free atoms' orbitals, made orthogonal by Löwdin's method, and our own script averages over energy, so counts and shares are approximate.", "A shell's centre is the mean energy of the middle 80% of its filled states, over all its element's atoms, and its marks are the means around their 10% and 90% points. Its count includes its share of the bonds, so a formally empty shell has one too.", "What a shell has below the lowest energy that is counted, as in the 2s bands of N, O and F, is left out, so its count can be short.", "Energies are from the valence-band top, and states are counted down to −12 eV. A shell may have gaps between its marks, so its centre is a mean and needn't be a level. Weight in a distant band can pull a mark far out, and the centre too.", "The shares of the highest filled and the lowest empty state are means over any states that are degenerate with them. Those within 0.3 eV can differ, since a flatter band nearby can outweigh that state.", "The rest of the states lies in shells that aren't named, such as most elements' outer s, or in no orbital, as between the atoms.", "The remaining notes are on the crystal's structure and ground state.", "In a crystal of molecules, the gap in r²SCAN+rVV10 was typically 35 to 45% narrower than by G₀W₀ in our tests."], "structure": {"cell": {"a": 16.078, "b": 9.653, "c": 12.843, "beta": 127.41}, "sites": [["C", "4a", 0, -0.0034, 0], ["C", "4a", 0.0227, 0.4519, 0.4665], ["C", "4a", 0.0422, 0.3485, 0.13], ["C", "4a", 0.0974, 0.0395, 0.5331], ["C", "4a", 0.0997, 0.1104, 0.4397], ["C", "4a", 0.1223, 0.4978, 0.5684], ["C", "4a", 0.132, 0.3993, 0.1505], ["C", "4a", 0.1918, -0.0014, 0.167], ["C", "4a", 0.2016, 0.1651, 0.9057], ["C", "4a", 0.2109, 0.3083, 0.9189], ["C", "4a", 0.1977, 0.1517, 0.4624], ["C", "4a", 0.2812, 0.0827, 1.0067], ["C", "4a", 0.2989, 0.368, 0.0312], ["C", "4a", 0.3497, 0.1476, 0.5039], ["C", "4a", 0.368, 0.1412, 0.1211], ["C", "4a", 0.3767, 0.2844, 0.1327], ["C", "4a", 0.41, 0.4566, 0.8798], ["C", "4a", 0.4202, 0.3835, 0.795], ["C", "4a", 0.4459, 0.0975, 0.5274], ["H", "4a", 0.0118, 0.3751, 0.3975], ["H", "4a", 0.0461, 0.2702, 0.1932], ["H", "4a", 0.135, 0.1168, 0.8174], ["H", "4a", 0.1501, 0.374, 0.8403], ["H", "4a", 0.1888, 0.4538, 0.5787], ["H", "4a", 0.2074, 0.3569, 0.2296], ["H", "4a", 0.3067, 0.4798, 0.0383], ["H", "4a", 0.333, 0.0501, 0.811], ["H", "4a", 0.3337, 0.4809, 0.8534], ["H", "4a", 0.352, 0.347, 0.7009], ["H", "4a", 0.4277, 0.0745, 0.1995], ["H", "4a", 0.4443, 0.3306, 0.2215], ["H", "4a", 0.4959, 0.4464, 0.5695], ["O", "4a", 0.1905, 0.098, 0.2243], ["O", "4a", 0.2723, 0.0858, 0.7175], ["N", "4a", 0.0126, 0.1471, 0.3224], ["N", "4a", 0.2227, 0.28, 0.4579], ["N", "4a", 0.2759, 0.0638, 0.4922], ["N", "4a", 0.3194, 0.2776, 0.4852], ["N", "4a", 0.436, -0.0003, 0.4459]], "relaxed_in": "r²SCAN+rVV10", "starting_structure": "a measured one from the Crystallography Open Database"}, "values": {"filled_shells": {"C 2p": {"electrons_per_atom": 2.7, "centre_eV": -4.72, "lower_mark_eV": -9.8, "upper_mark_eV": -0.8}, "H 1s": {"electrons_per_atom": 0.7, "centre_eV": -5.59, "lower_mark_eV": -9.9, "upper_mark_eV": -2.9}, "O 2p": {"electrons_per_atom": 4.7, "centre_eV": -3.46, "lower_mark_eV": -7.8, "upper_mark_eV": -0.5}, "N 2p": {"electrons_per_atom": 3.5, "centre_eV": -3.85, "lower_mark_eV": -9.8, "upper_mark_eV": -0.5}}, "shares_within_0.3_eV_of_the_valence_band_top_percent": {"C 2p": 54, "N 2p": 28, "O 2p": 13, "H 1s": 1, "the rest": 5}, "shares_within_0.3_eV_of_the_conduction_band_bottom_percent": {"C 2p": 72, "N 2p": 16, "O 2p": 6, "the rest": 5}, "shares_of_the_highest_filled_state_percent": {"C 2p": 48, "N 2p": 27, "O 2p": 20, "H 1s": 1, "the rest": 4}, "shares_of_the_lowest_empty_state_percent": {"C 2p": 77, "O 2p": 11, "N 2p": 7, "the rest": 6}}, "ground_state": {"method": "r²SCAN+rVV10", "program": "our DFT code", "energy_above_hull_meV_per_atom": 250, "magnetic_order": "none"}, "notes_on_the_results": {"notes": ["The remaining notes are on the crystal's structure and ground state.", "Its volume ends 5% smaller than in the measured structure from which it began. The calculation leaves out thermal and zero-point expansion."]}, "run_times": {"this_property": ["Our DFT code, r²SCAN+rVV10 single point with density of states (78 atoms, 4×4×4 k-mesh, 8×8×8 k-mesh for the density of states): 15 min on 16 vCPUs (Intel Xeon)."]}}